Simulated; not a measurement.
{"formula": "Mg2Zn16Ga", "space_group": "R3m", "property": "orbital make-up of the electronic states", "method": {"name": "r²SCAN, with Löwdin's projections of the states", "program": "our DFT code", "known_error": "In our tests on 61 crystals, our DFT code and VASP agreed within 0.05 eV on a centre and 1 point on a share nine times in ten, but another choice of orbitals often changes a share by 10 to 60% of itself, and typically moves a centre by 0.1 eV, or by 0.3 for an early metal's d and 0.7 for a metal's p."}, "notes": ["Our DFT code projects the states on free atoms' orbitals, made orthogonal by Löwdin's method, and our own script averages over energy, so counts and shares are approximate.", "A shell's centre is the mean energy of the middle 80% of its filled states, over all its element's atoms, and its marks are the means around their 10% and 90% points. Its count includes its share of the bonds, so a formally empty shell has one too.", "In our tests against measurement (in arXiv:1505.05245 and arXiv:2007.11150), r²SCAN put the d states of Zn and Cd 1.6 to 3.2 eV too high.", "Energies are from the Fermi level, and states are counted down to −17 eV. A shell may have gaps between its marks, so its centre is a mean and needn't be a level. Weight in a distant band can pull a mark far out, and the centre too.", "Densities of states are of both spins, and are converged to about 5%, except beside narrow peaks and in dips. Those at the Fermi level are averaged over about 0.1 eV, so beside a steep edge they take in its tail."], "caution": "Some of these results are doubtful; see the notes after them.", "values": {"filled_shells": {"Zn 3d": {"electrons_per_atom": 10.0, "centre_eV": -8.01, "lower_mark_eV": -8.7, "upper_mark_eV": -7.4}, "Ga 4s": {"electrons_per_atom": 1.7, "centre_eV": -6.47, "lower_mark_eV": -10.1, "upper_mark_eV": -2.1}, "Ga 4p": {"electrons_per_atom": 3.5, "centre_eV": -3.69, "lower_mark_eV": -8.5, "upper_mark_eV": -0.7}}, "states_at_the_fermi_level_per_eV_per_atom": 0.26, "mean_states_per_eV_per_atom_in_ranges_from_the_fermi_level": {"−1.5 to 0 eV": 0.26, "−0.3 to 0 eV": 0.26, "0 to 0.3 eV": 0.26, "0 to 1.5 eV": 0.25}, "shares_at_the_fermi_level_percent": {"Ga 4p": 9, "Zn 3d": 2, "Ga 4s": 2, "the rest": 87}, "states_at_the_fermi_level_per_eV_per_atom_of_its_element": {"Zn 3d": 0.007, "Ga 4s": 0.077, "Ga 4p": 0.45}}, "structure": {"cell": {"a": 8.868, "c": 12.871}, "sites": [["Mg", "3a", 0, 0, 0], ["Mg", "3a", 0, 0, 0.3033], ["Zn", "3a", 0, 0, 0.5483], ["Zn", "9b", 0.1641, 0.8359, 0.1373], ["Zn", "9b", 0.1649, 0.8351, 0.4796], ["Zn", "9b", 0.1713, 0.8287, 0.8229], ["Zn", "18c", 0.0003, 0.3137, 0.6462], ["Ga", "3a", 0, 0, 0.7494]], "relaxed_in": "r²SCAN", "starting_structure": "a calculated one from the Alexandria database"}, "ground_state": {"method": "r²SCAN", "program": "our DFT code", "energy_above_hull_meV_per_atom": 43, "magnetic_order": "none"}, "notes_on_the_results": {"notes": ["Within 1.5 eV of the Fermi level the density of states, per eV and atom and averaged over about 0.1 eV, is highest (0.32) at +1.40 eV. Within 1.5 eV of the Fermi level it is lowest (0.20) at −1.20 eV.", "The rest of the states lies in shells that aren't named, such as most elements' outer s, or in no orbital, as between the atoms. At the Fermi level it is so large that the named shells are a poor description. Most metals' empty p shells aren't projected on, so their neighbours' counts and shares take in part of that weight."]}, "run_times": {"this_property": ["Our DFT code, r²SCAN single point with density of states (19 atoms, 6×6×6 k-mesh, 10×10×10 k-mesh for the density of states): 2.8 min on 16 vCPUs (Intel Xeon)."]}}